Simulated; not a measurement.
{"material": "amorphous SiO₂/largely crystalline HfO₂ with an oxide layer of 50% Mg and 50% Rb", "family": "dipole layers between amorphous silica and largely crystalline hafnia", "design": {"dopant": "Rb", "codopant": "Mg", "share": 50}, "added_cations_1e14_per_cm2": {"Mg": 3.63, "Rb": 3.63}, "method": "Learned potentials made this structure. NEP89 quenched the two films, and PET-MAD relaxed them, and then, with every mass set to 25 u, melted the middle of the stack at 5000 K, held it at 3200 K for 4.5 ps, cooled it to 1400 K in 9 ps and then to 100 K, and relaxed it. r²SCAN at 500 eV (PAW, Γ point, dipole correction) then relaxed it for up to 12 steps, towards 0.12 eV/Å. Atoms tagged 0 stayed where the potentials put them, and those tagged 2 moved as one body. The undoped stacks' and crystalline oxides' values were calculated beforehand in the DFT code, with the same PAW files. A threshold shift is the vacuum step of a blank, which is the same stack with a layer of HfO₂, less this stack's.", "check_against_measurements": "This method missed its check: for six elements, differences between mean shifts were 0.32 V off, where 0.25 was allowed and predicting no change gives 0.44. That supports a large change's direction, and not its size. The other quantities are unchecked. No measured shift was compared for Rb.", "limits": "There is no silicon channel, gate metal or fixed charge, and the layer was put at the interface by hand. The potentials have no explicit long-range electrostatics. PET-MAD's energies favour large dipoles more than r²SCAN's do, so it probably exaggerates differences between layers. The slab's free faces can set its gap. The melt's height is fixed by an assumed volume for each oxide, which the added thickness mostly repeats.", "note": "This is one small glass. Its step scatters from glass to glass by 0.6 to 1.2 V, depending on the layer, so only the mean of many is a prediction. A state's shares are as the DFT code divides it among the atoms, and another division would give other shares.", "zero_of_the_shifts": "The blank only adds HfO₂ to HfO₂, which should shift nothing, yet its vacuum step lies 0.26 ± 0.05 V from that of the stack with no layer, for an unknown cause. So the zero of these shifts is unsure by about that much, and those from the blank were mostly more negative than the measured ones.", "threshold_shift_of_all_cells_V": {"mean": -1.329, "standard_error": 0.092, "cells": 126, "mean_from_the_stack_with_no_layer": -1.071}, "r2SCAN": {"vacuum_step_hafnia_less_silica_eV": 1.164, "slab_gap_eV": 3.124, "highest_filled_state_shares": {"Si": 0.0, "O": 0.95, "Hf": 0.04, "Mg": 0.01, "Rb": 0.0}, "lowest_empty_state_shares": {"Si": 0.26, "O": 0.68, "Hf": 0.0, "Mg": 0.0, "Rb": 0.06}, "threshold_shift_V": -3.03, "largest_force_left_eV_per_angstrom": 0.053, "dopants": {"Mg": {"effective_coordination_number": 4.08, "oxygen_bond_angstrom": 2.009, "share_of_its_oxygens_on_Si": 0.59, "share_of_its_oxygens_on_Hf": 0.65}, "Rb": {"effective_coordination_number": 6.08, "oxygen_bond_angstrom": 2.978, "share_of_its_oxygens_on_Si": 0.64, "share_of_its_oxygens_on_Hf": 0.48}}, "Si_O_Si_bridges": 42, "oxygens_on_one_Si": 12, "O_O_bonds": 0}, "structure_from_the_learned_potentials": {"cell_angstrom": [10.5, 10.5, 29.0], "elements": "Si O O O O Si O Si O O O O O O O O Si O O O O Si Si O Si Si Si Si O O O O O O O O O Si O O O Si Si O O O Si O Si Si Si Si O O Si O O O O O O O Si Si O O Si Si O Si O O O O O O O Hf O O O O O O Hf Hf Hf Hf Hf Hf Hf O O Hf Hf Hf Hf Hf Hf Hf Hf Hf Hf O O O O O Hf O O O Hf O O Hf O O O O O O O O O O O O O Hf O O Hf O O O O O Hf O O O O O Mg Rb O O Mg O O O Rb Rb Mg Rb O Mg", "tags": "00000110011001011111111110001000100000011011111001110100100101001111111022111212111212111222212111111221221221112122111222122212221122221112211211111111111111", "positions_angstrom": [[9.438, 1.567, 7.454], [3.667, 6.087, 7.614], [10.252, 8.343, 5.834], [7.912, 2.169, 7.607], [0.241, 3.894, 8.735], [0.273, 9.102, 11.796], [1.906, 4.155, 12.351], [0.986, 3.529, 7.362], [6.335, 0.138, 7.369], [6.68, 6.099, 14.501], [4.318, 0.543, 11.247], [3.45, 8.221, 9.137], [4.907, 9.695, 5.477], [1.627, 2.237, 10.632], [9.073, 8.654, 8.333], [9.906, 2.6, 16.694], [0.594, 5.138, 12.016], [6.596, 1.626, 11.733], [4.066, 6.756, 13.554], [3.196, 9.755, 13.462], [1.682, 8.459, 11.722], [5.986, 7.041, 10.898], [6.733, 0.936, 13.222], [10.444, 5.752, 13.307], [10.396, 5.103, 9.772], [6.342, 1.71, 7.724], [2.511, 9.424, 8.547], [1.383, 8.343, 6.037], [10.05, 9.075, 13.241], [2.467, 2.821, 7.484], [5.47, 8.047, 7.417], [5.261, 2.635, 6.908], [5.546, 2.71, 16.071], [9.355, 0.16, 6.674], [1.267, 4.969, 6.688], [10.402, 2.577, 6.598], [9.43, 6.233, 9.074], [3.481, 10.419, 5.889], [10.253, 1.352, 8.848], [1.836, 10.401, 9.567], [6.059, 5.815, 11.989], [2.72, 5.62, 6.367], [2.686, 2.893, 11.68], [9.866, 4.35, 11.137], [5.842, 1.883, 9.268], [5.335, 6.354, 9.499], [7.149, 2.42, 15.73], [7.583, 8.795, 6.089], [6.082, 9.27, 6.553], [5.266, 1.8, 10.784], [3.856, 0.498, 12.836], [8.911, 7.695, 9.641], [2.229, 6.995, 5.603], [0.071, 0.229, 11.349], [9.071, 9.065, 6.745], [2.196, 9.582, 5.318], [6.843, 3.855, 17.929], [1.453, 8.596, 7.643], [3.56, 4.339, 5.701], [7.446, 7.421, 10.221], [3.37, 10.364, 7.529], [9.784, 8.301, 10.788], [4.518, 7.212, 8.426], [3.714, 2.834, 6.388], [7.456, 1.977, 14.199], [1.103, 5.858, 10.58], [8.875, 9.473, 14.272], [5.356, 5.83, 13.512], [2.953, 1.919, 12.999], [0.759, 0.964, 10.096], [4.195, 3.062, 11.023], [3.457, 1.497, 5.458], [0.304, 9.874, 21.655], [3.808, 2.1, 21.863], [3.83, 3.732, 17.974], [2.258, 6.16, 19.582], [7.881, 3.881, 15.684], [7.307, 0.628, 23.244], [5.586, 8.682, 20.027], [7.303, 9.873, 21.657], [5.434, 3.363, 20.07], [0.79, 4.279, 17.839], [2.049, 3.499, 20.018], [5.555, 7.034, 23.675], [0.537, 5.141, 19.624], [3.806, 0.626, 23.242], [9.146, 4.332, 17.402], [7.383, 9.869, 19.57], [0.208, 9.815, 19.459], [2.055, 8.465, 22.139], [9.056, 3.218, 22.159], [9.054, 4.592, 23.628], [2.056, 1.778, 23.679], [8.939, 7.511, 17.2], [5.556, 8.464, 22.139], [9.45, 0.771, 17.144], [3.764, 4.903, 19.62], [5.404, 2.372, 18.309], [6.022, 4.991, 16.174], [5.619, 7.442, 18.155], [3.955, 9.979, 19.417], [7.304, 5.884, 23.254], [3.805, 5.885, 23.253], [5.854, 0.668, 19.314], [9.054, 7.033, 23.674], [5.554, 9.839, 23.606], [9.085, 8.693, 20.097], [2.053, 4.592, 23.628], [5.556, 3.216, 22.16], [4.659, 6.216, 16.87], [7.465, 1.322, 16.867], [3.556, 1.207, 18.424], [0.305, 5.884, 23.252], [5.478, 6.003, 19.547], [3.803, 4.624, 21.674], [0.306, 0.628, 23.242], [7.307, 8.715, 17.932], [9.47, 0.122, 15.237], [10.165, 9.149, 17.586], [0.304, 4.626, 21.673], [5.555, 4.592, 23.628], [7.306, 4.626, 21.673], [4.18, 8.835, 17.863], [0.306, 2.102, 21.864], [9.058, 9.837, 23.607], [2.054, 7.034, 23.673], [2.435, 2.431, 15.924], [3.805, 7.348, 21.858], [0.304, 7.347, 21.856], [9.056, 8.463, 22.14], [9.788, 6.375, 18.615], [8.916, 0.59, 19.134], [2.057, 3.216, 22.159], [9.056, 1.776, 23.681], [7.305, 7.347, 21.856], [7.307, 2.102, 21.865], [0.832, 0.889, 18.245], [5.171, 0.929, 13.751], [2.001, 2.557, 17.808], [5.558, 1.777, 23.682], [2.056, 9.839, 23.608], [2.071, 9.182, 19.89], [9.086, 4.064, 19.547], [3.8, 9.873, 21.654], [8.773, 6.244, 14.367], [2.107, 5.716, 15.522], [7.245, 6.285, 17.291], [4.897, 4.42, 14.282], [3.463, 8.143, 12.36], [8.583, 8.135, 15.133], [7.572, 10.061, 13.391], [9.6, 5.875, 16.114], [2.278, 9.658, 16.014], [10.412, 2.388, 13.899], [3.996, 2.722, 14.797], [7.193, 5.08, 7.81], [5.163, 8.27, 11.383], [7.07, 4.686, 19.706]]}, "structure_after_r2SCAN": {"cell_angstrom": [10.5, 10.5, 29.0], "elements": "Si O O O O Si O Si O O O O O O O O Si O O O O Si Si O Si Si Si Si O O O O O O O O O Si O O O Si Si O O O Si O Si Si Si Si O O Si O O O O O O O Si Si O O Si Si O Si O O O O O O O Hf O O O O O O Hf Hf Hf Hf Hf Hf Hf O O Hf Hf Hf Hf Hf Hf Hf Hf Hf Hf O O O O O Hf O O O Hf O O Hf O O O O O O O O O O O O O Hf O O Hf O O O O O Hf O O O O O Mg Rb O O Mg O O O Rb Rb Mg Rb O Mg", "tags": "00000110011001011111111110001000100000011011111001110100100101001111111022111212111212111222212111111221221221112122111222122212221122221112211211111111111111", "positions_angstrom": [[9.438, 1.567, 7.454], [3.667, 6.087, 7.614], [10.252, 8.343, 5.834], [7.912, 2.169, 7.607], [0.241, 3.894, 8.735], [0.337, 9.186, 11.795], [2.051, 4.312, 12.231], [0.986, 3.529, 7.362], [6.335, 0.138, 7.369], [6.971, 6.474, 14.458], [4.508, 0.664, 11.338], [3.45, 8.221, 9.137], [4.907, 9.695, 5.477], [1.679, 2.297, 10.59], [9.073, 8.654, 8.333], [10.297, 3.043, 16.656], [0.765, 5.326, 11.942], [6.72, 1.916, 11.716], [4.324, 7.049, 13.578], [3.483, 9.949, 13.559], [1.795, 8.644, 11.827], [6.05, 7.144, 10.861], [6.904, 1.345, 13.253], [10.676, 6.02, 13.219], [10.453, 5.142, 9.75], [6.342, 1.71, 7.724], [2.511, 9.424, 8.547], [1.383, 8.343, 6.037], [9.993, 9.125, 13.166], [2.467, 2.821, 7.484], [5.47, 8.047, 7.417], [5.261, 2.635, 6.908], [5.933, 3.11, 16.151], [9.355, 0.16, 6.674], [1.267, 4.969, 6.688], [10.402, 2.577, 6.598], [9.43, 6.233, 9.074], [3.481, 10.419, 5.889], [10.253, 1.352, 8.848], [1.853, 10.436, 9.542], [6.195, 5.98, 11.99], [2.72, 5.62, 6.367], [2.755, 2.987, 11.615], [10.0, 4.474, 11.173], [5.887, 1.909, 9.26], [5.391, 6.392, 9.487], [7.508, 2.859, 15.708], [7.583, 8.795, 6.089], [6.082, 9.27, 6.553], [5.368, 1.934, 10.793], [4.027, 0.736, 12.917], [8.987, 7.718, 9.653], [2.229, 6.995, 5.603], [0.095, 0.292, 11.329], [9.071, 9.065, 6.745], [2.196, 9.582, 5.318], [7.277, 4.327, 17.934], [1.453, 8.596, 7.643], [3.56, 4.339, 5.701], [7.518, 7.52, 10.219], [3.37, 10.364, 7.529], [9.968, 8.308, 10.72], [4.518, 7.212, 8.426], [3.714, 2.834, 6.388], [7.631, 2.467, 14.125], [1.202, 5.95, 10.433], [9.068, 9.845, 14.29], [5.612, 6.128, 13.552], [3.013, 2.058, 12.948], [0.797, 1.019, 10.086], [4.25, 3.159, 10.929], [3.457, 1.497, 5.458], [0.725, 10.487, 21.652], [4.229, 2.713, 21.86], [4.232, 4.287, 17.939], [2.641, 6.7, 19.499], [8.242, 4.314, 15.66], [7.728, 1.24, 23.241], [6.002, 9.238, 20.017], [7.724, 10.486, 21.654], [5.836, 3.946, 20.071], [1.16, 4.748, 17.829], [2.472, 4.061, 20.005], [5.976, 7.647, 23.672], [0.939, 5.658, 19.608], [4.227, 1.239, 23.239], [9.541, 4.771, 17.399], [7.798, 10.41, 19.565], [0.626, 10.341, 19.448], [2.476, 9.078, 22.136], [9.476, 3.831, 22.156], [9.474, 5.205, 23.625], [2.477, 2.39, 23.676], [9.303, 7.99, 17.233], [5.976, 9.077, 22.136], [9.88, 1.188, 17.052], [4.153, 5.461, 19.608], [5.769, 2.911, 18.364], [6.368, 5.462, 16.239], [6.009, 7.989, 18.131], [4.377, 10.522, 19.436], [7.725, 6.497, 23.251], [4.225, 6.498, 23.25], [6.275, 1.213, 19.301], [9.475, 7.646, 23.671], [5.974, 10.452, 23.603], [9.498, 9.258, 20.088], [2.474, 5.205, 23.625], [5.977, 3.829, 22.157], [5.038, 6.764, 16.836], [7.928, 1.691, 16.717], [3.948, 1.77, 18.501], [0.726, 6.496, 23.249], [5.866, 6.558, 19.515], [4.224, 5.237, 21.671], [0.727, 1.24, 23.239], [7.714, 9.214, 17.949], [9.872, 0.493, 15.088], [10.577, 9.623, 17.555], [0.725, 5.238, 21.67], [5.976, 5.205, 23.625], [7.726, 5.239, 21.67], [4.607, 9.418, 17.854], [0.726, 2.715, 21.861], [9.479, 10.45, 23.604], [2.475, 7.646, 23.67], [2.804, 2.844, 15.94], [4.226, 7.961, 21.854], [0.725, 7.96, 21.853], [9.476, 9.076, 22.136], [10.16, 6.868, 18.63], [9.329, 1.093, 19.025], [2.478, 3.829, 22.156], [9.477, 2.389, 23.678], [7.726, 7.96, 21.853], [7.728, 2.715, 21.862], [1.256, 1.37, 18.205], [5.324, 1.34, 13.789], [2.395, 3.049, 17.82], [5.979, 2.39, 23.678], [2.477, 10.452, 23.605], [2.491, 9.726, 19.897], [9.496, 4.554, 19.549], [4.221, 10.486, 21.651], [9.066, 6.675, 14.394], [2.459, 6.131, 15.546], [7.602, 6.766, 17.28], [5.196, 4.761, 14.373], [3.625, 8.381, 12.394], [8.757, 8.585, 15.243], [7.736, 10.477, 13.476], [9.96, 6.345, 16.114], [2.637, 10.029, 16.111], [10.638, 2.875, 13.944], [4.392, 3.062, 14.892], [7.194, 5.1, 7.823], [5.212, 8.398, 11.244], [7.486, 5.241, 19.699]]}, "run_times": ["melt and quench of 2 cells with the learned potential PET-MAD, 64 runs (158 atoms): 4,064 to 5,571 s each on 4 vCPUs (AMD EPYC).", "r²SCAN relaxation, 126 runs (158 atoms): 115 to 1,168 s each on 16 vCPUs (AMD EPYC, Intel Xeon).", "HSE06 single point, 4 runs (158 atoms): 514 to 966 s each on 16 vCPUs (AMD EPYC, Intel Xeon)."]}